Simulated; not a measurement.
{"formula": "Sc2GeTe4", "space_group": "C2/m", "property": "electric field gradients and quadrupole couplings", "method": {"name": "r²SCAN+rVV10", "program": "dft", "known_error": "In our tests on 74 crystals, 83 quadrupole couplings of various elements lay typically 10% from the measured ones, and within 25% four times in five, though small ones can be far off."}, "notes": ["The gradients are for atoms at rest. Vzz is the tensor's principal value of largest size. A coupling is the size of eQVzz/h, for the isotope's tabulated quadrupole moment Q (Stone, IAEA, INDC(NDS)-0833, 2021). A site's number counts its element's sites in the structure's order.", "Spin–orbit coupling is left out, which can move the gradients at and beside Te. In our tests it moved some heavy elements' by next to nothing, and Bi's in Bi₂Se₃ by over half.", "The remaining notes are on the crystal's structure and ground state.", "With spin–orbit coupling a gap in r²SCAN+rVV10 is usually too narrow, so it needn't be nearer the real one than the gap without."], "caution": "The crystal's structure or ground state is in some doubt; see the notes after the results.", "values": {"sites": {"Sc": {"Vzz_1e21_V_per_m2": -0.41, "asymmetry": 0.55, "Vzz_axis": "at 57° to its shortest bond (to Te)", "isotope": "45Sc", "quadrupole_coupling_size_MHz": 2.18, "highest_NQR_line_MHz": 0.452}, "Ge": {"Vzz_1e21_V_per_m2": 0.52, "asymmetry": 0.23, "isotope": "73Ge", "quadrupole_coupling_size_MHz": 2.47, "highest_NQR_line_MHz": 0.41}, "Te1": {"Vzz_1e21_V_per_m2": 13.8, "asymmetry": 0.33}, "Te2": {"Vzz_1e21_V_per_m2": -15.1, "asymmetry": 0.08}}}, "structure": {"cell": {"a": 15.413, "b": 4.14, "c": 7.206, "beta": 116.28}, "sites": [["Sc", "4i", 0.2593, 0, 0.278], ["Ge", "2a", 0, 0, 0], ["Te", "4i", 0.121, 0, 0.4558], ["Te", "4i", 0.3653, 0, 0.0246]], "relaxed_in": "r²SCAN+rVV10", "starting_structure": "a calculated one from the Alexandria database"}, "ground_state": {"method": "r²SCAN+rVV10", "program": "dft", "energy_above_hull_meV_per_atom": 52, "magnetic_order": "none"}, "notes_on_the_results": {"notes": ["The remaining notes are on the crystal's structure and ground state.", "In r²SCAN+rVV10, a gap as narrow as this crystal's is often half the real one, or less."]}, "run_times": {"this_property": ["r²SCAN+rVV10 single point with electric field gradients (7 atoms, 200 k-points): 25 s on 4 vCPUs (Intel Xeon)."]}}